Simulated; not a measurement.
{"formula": "Pd2In3", "space_group": "P-3m1", "property": "electric field gradients and quadrupole couplings", "method": {"name": "r²SCAN", "program": "dft", "known_error": "In our tests on 74 crystals, 83 quadrupole couplings of various elements lay typically 10% from the measured ones, and within 25% four times in five, though small ones can be far off."}, "notes": ["The gradients are for atoms at rest. Vzz is the tensor's principal value of largest size. A coupling is the size of eQVzz/h, for the isotope's tabulated quadrupole moment Q (Stone, IAEA, INDC(NDS)-0833, 2021). A site's number counts its element's sites in the structure's order.", "Spin–orbit coupling is left out, which can move the gradients at and beside In. In our tests it moved some heavy elements' by next to nothing, and Bi's in Bi₂Se₃ by over half."], "values": {"sites": {"Pd": {"Vzz_1e21_V_per_m2": null}, "In1": {"Vzz_1e21_V_per_m2": 21.1, "asymmetry": 0.0, "Vzz_axis": "along c", "isotope": "115In", "quadrupole_coupling_size_MHz": 393, "highest_NQR_line_MHz": 65.6}, "In2": {"Vzz_1e21_V_per_m2": -12.2, "asymmetry": 0.0, "Vzz_axis": "along c (towards a neighbouring Pd)", "isotope": "115In", "quadrupole_coupling_size_MHz": 227, "highest_NQR_line_MHz": 37.8}}}, "structure": {"cell": {"a": 4.562, "c": 5.537}, "sites": [["Pd", "2d", "1/3", "2/3", 0.1493], ["In", "1a", 0, 0, 0], ["In", "2d", "1/3", "2/3", 0.6445]], "relaxed_in": "r²SCAN", "starting_structure": "a calculated one from the Materials Project"}, "ground_state": {"method": "r²SCAN", "program": "dft", "energy_above_hull_meV_per_atom": 0, "magnetic_order": "none"}, "notes_on_the_results": {"notes": ["In 10²¹ V/m², Vzz comes out as −1.49 (asymmetry 0.00) at Pd. That isn't given as a value, since it's what is left of large parts that cancel, on which our codes have disagreed.", "By Löwdin's projections, In1's p orbital along the axis of Vzz holds 0.49 electrons, and the two across it 0.76 each on average; In2's p orbital along the axis of Vzz holds 0.80 electrons, and the two across it 0.64 each on average. These counts move charge from anions to cations, so they compare only between sites with like neighbours, and to about 0.03 electron. They can explain a change of tens of percent in a gradient, but no smaller one."]}, "run_times": {"this_property": ["r²SCAN single point with electric field gradients (5 atoms, 3,888 k-points): 10 s on 16 vCPUs (AMD EPYC).", "r²SCAN single point with electric field gradients (5 atoms, 2,304 k-points): 36 s on 4 vCPUs (Intel Xeon).", "r²SCAN single point (5 atoms, 972 k-points): 12 s on 4 vCPUs (AMD EPYC).", "Together these used 5.9 vCPU-minutes."]}}